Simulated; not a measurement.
{"formula": "Ca4Rh2CuZn", "space_group": "P-6m2", "property": "optical response and colour of a metal", "method": {"name": "r²SCAN+rVV10", "program": "dft", "known_error": "In our tests on 21 metals, its reflectance near 633 nm missed the measured one by 4 percentage points in the median, but by 19 to 28 in copper, TiN and AuAl₂, and in an earlier test by 38 in VN."}, "notes": ["The spectrum is that of independent particles, without local fields or spin–orbit coupling. The free electrons' damping isn't calculated, but taken as 0.1 eV. The transitions between bands are smeared by 0.1 eV, and their lifetimes, which would smooth peaks and dips, are left out.", "A reflectance is a flat surface's at normal incidence, and the colour is that of its mirror reflection in daylight. They and ε are means over polarisations. The film is free-standing and has that mean ε, and the sunlight is AM1.5G. The sphere is far smaller than the wavelength, and a value for a range is a mean over photon energy. The dip is the lowest clear local minimum from 390 to 750 nm, and its place is only rough.", "Local fields would change ε most for light polarised perpendicular to its layers.", "The lowest plasmon is taken as the first energy at which ε₁ rises through zero with an ε₂ under 2, or under 5 if that zero is sharp. The strongest peak of energy loss can lie far higher. Over 8 eV ε₁ often grazes zero, so the plasmon can be many eV wide, and another zero could have counted. Its energy hasn't been tested against measurement."], "values": {"unscreened_plasma_energy_of_free_electrons_eV": 3.4, "least_unscreened_plasma_energy_over_polarisations_eV": 3.25, "polarisation_of_plasmon_and_onset": "along c", "lowest_plasmon_eV": 8.92, "interband_onset_eV": null, "reflectance_percent": {"450 nm": 51, "550 nm": 51, "633 nm": 50, "650 nm": 50}, "permittivity_at_633_nm": {"ε1": -2.8, "ε2": 12}, "dip_in_reflectance": {"wavelength_nm": 480, "reflectance_percent": 47}, "interband_ε2": {"0.5 eV": 82, "0.75 eV": 25, "1 eV": 15, "1.25 eV": 13, "1.5 eV": 11, "2 eV": 12, "3 eV": 6.0, "5 eV": 2.6}, "plasmonic_quality_−ε1/ε2_at_633_nm": 0.23, "colour_CIELAB": {"L*": 76, "a*": 1, "b*": 0, "C*": 1}, "sunlight_absorbed_by_an_opaque_piece_percent": 43, "daylight_through_a_10_nm_film_percent": 37, "width_of_hyperbolic_range_eV": 0.0, "absorption_of_a_small_sphere_in_water_um2_per_um3": {"400 to 700 nm": 27, "700 to 1350 nm": 11}, "mean_interband_ε2_from_800_to_2500_nm": 23}, "structure": {"cell": {"a": 4.19, "c": 14.372}, "sites": [["Ca", "2g", 0, 0, 0.3701], ["Ca", "2h", "1/3", "2/3", 0.125], ["Rh", "1e", "2/3", "1/3", 0], ["Rh", "1f", "2/3", "1/3", 0.5], ["Cu", "1a", 0, 0, 0], ["Zn", "1d", "1/3", "2/3", 0.5]], "relaxed_in": "r²SCAN+rVV10", "starting_structure": "a calculated one from the Open Quantum Materials Database"}, "ground_state": {"method": "r²SCAN+rVV10", "program": "dft", "energy_above_hull_meV_per_atom": 74, "magnetic_order": "none"}, "notes_on_the_results": {"notes": ["The free electrons' plasma energy is 3.40 eV (3.3 across c and 3.7 along c). The plasmon is given for light polarised along c, where the crystal conducts best. That polarisation's ε₁ first rises through zero at 2.94 eV, but with an ε₂ of 5.2 that is too damped to count as a plasmon. The lowest zero that is sharp, or has little loss, is the plasmon at 8.92 eV.", "Up to 8 eV, the mean ε₂ of the transitions between bands has a local peak of 3.2 at 5.9 eV. For light polarised along c, the ε₂ of the transitions between bands is already over 1 at 0.3 eV, the lowest energy that is looked at, so no onset is given. A clear window, in which it stays under 1 just above the plasmon, is looked for only where the plasmon lies under 5 eV.", "At 633 nm, by axis, ε is −4.0 + 15i across c and −0.57 + 7.6i along c. Depending on the polarisation, it reflects 55% across c and 39% along c, a contrast of 16 points.", "Between 0.5 and 5 eV, a small sphere of it in water absorbs with its most prominent peak at 4.44 eV, where its cross-section for each volume is 128 μm² per μm³ and ε is −2.6 + 2.9i for the polarisation that absorbs most. The sphere's plasmon needs ε₁ near −3.5 and a small ε₂.", "From 4.58 eV to 5.96 eV, ε₁ is negative for one polarisation and positive for another, and that is the widest of several such stretches. But to count as hyperbolic it has to be larger in size than ε₂ in both, and no such range is 0.05 eV wide. Within that stretch it comes nearest at 5.00 eV, where ε is −1.0 + 2.4i across c and 1.2 + 3.1i along c."]}, "run_times": {"this_property": ["r²SCAN+rVV10 single point with independent-particle optics (8 atoms, 363 k-points, 143 bands, k·p interpolation between the k-points): 2.2 min on 4 vCPUs (Intel Xeon)."]}}